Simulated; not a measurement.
{"series": "H₂O in amorphous films", "what_changes": "the film", "about": "These values are gathered from the members' own records, and the series may have further members that aren't given here. A pair of members is compared in the methods that have both. The methods disagree on it if two put it in opposite orders, each by more than any stated margin, and it's otherwise too close to tell if one is within that margin. Signs are counted likewise. A percentage is null where the mean size is within the margin. Agreement between methods doesn't show that they're right.", "quantities": [{"quantity": "the energy of solution at the lowest site, above the free gas, in eV", "methods_and_checks": ["Plane-wave PAW DFT in VASP 6.6.1, at Γ, as medians over up to five periodic amorphous cells of about 100 to 150 atoms, each with one whole, neutral molecule or atom of the gas. The cells were quenched by a learned potential, or built by bond switching with an assumed chemistry, and then relaxed by DFT. A learned potential proposed the sites and paths, with N₂ standing in for O₂ and NO, and r²SCAN+rVV10 converged those that decide. The other methods are single points at its structures, and r²SCAN alone lacks long-range dispersion. There is no zero-point or thermal term. Only the whole gas is followed. One that reacts with a film may be held more tightly, or pass through in another form, which these values leave out. r²SCAN+rVV10's medians, with zero-point energy, were compared with measurements by marks that were set beforehand. For He, Ne, H₂, O₂, Ar and N₂ in plain, melt-quenched amorphous SiO₂ they're 0.07 eV from silica glass's heats of solution on average, and five bind too strongly. That passes the mark of 0.1 eV, but is 64% of their mean size, so it shows little more than that they're small. SiO₂ of ordinary density that was built by bond switching does the same. No other member was checked."], "members": [{"member": "amorphous AlN", "note": "In 5 of 5 cells, r²SCAN+rVV10 gives 0.32, -0.31, 1.61, 2.88 and 0.69. Doubts: the gas often reacted with the film in the learned potential.", "r²SCAN": 0.94}, {"member": "amorphous Al₂O₃", "note": "Doubts: the gas often reacted with the film in the learned potential."}, {"member": "amorphous Al₂SiO₅", "note": "Doubts: the gas sometimes reacted with the film in the learned potential."}, {"member": "amorphous Al₃O₃N", "note": "In 5 of 5 cells, r²SCAN+rVV10 gives -0.19, 0.29, -0.47, -0.22 and -0.71. Doubts: the gas often reacted with the film in the learned potential."}, {"member": "amorphous As₂Se₃", "note": "In 5 of 5 cells, r²SCAN+rVV10 gives -0.53, -0.51, -0.60, -0.65 and -0.61.", "PBE0-D3(BJ)": -0.56}, {"member": "amorphous CaMgSi₂O₆", "note": "Doubts: the gas sometimes reacted with the film in the learned potential.", "rev-vdW-DF2": -1.19, "r²SCAN": -1.03}, {"member": "amorphous Ga₂O₃", "note": "Doubts: the gas often reacted with the film in the learned potential; a relaxation failed."}, {"member": "amorphous GeO₂", "r²SCAN": -0.74}, {"member": "amorphous GeSe", "note": "In 5 of 5 cells, r²SCAN+rVV10 gives -0.67, -0.49, -0.54, -0.49 and -0.54."}, {"member": "amorphous GeSe₂", "note": "In 5 of 5 cells, r²SCAN+rVV10 gives -0.56, -0.56, -0.54, -0.51 and -0.66.", "r²SCAN+rVV10": -0.56, "PBE0-D3(BJ)": -0.51, "r²SCAN": -0.38}, {"member": "amorphous GeS₂", "note": "In 5 of 5 cells, r²SCAN+rVV10 gives -0.86, -1.43, -0.63, -0.64 and -0.67.", "rev-vdW-DF2": -0.51, "r²SCAN": -0.47}, {"member": "amorphous HfAl₂O₅", "note": "In 5 of 5 cells, r²SCAN+rVV10 gives -0.82, -0.48, -0.47, -0.56 and -1.06. Doubts: the gas often reacted with the film in the learned potential; the film settled round the gas.", "r²SCAN+rVV10": -0.56}, {"member": "amorphous HfO₂", "note": "In 5 of 5 cells, r²SCAN+rVV10 gives -0.39, -0.38, -1.33, -0.90 and -0.59. Doubts: the gas often reacted with the film in the learned potential.", "rev-vdW-DF2": -0.34}, {"member": "amorphous HfSiO₄", "note": "Doubts: the gas sometimes reacted with the film in the learned potential.", "r²SCAN+rVV10": -1.37, "rev-vdW-DF2": -1.25}, {"member": "amorphous Hf₂Si₂O₅N₂", "note": "In 5 of 5 cells, r²SCAN+rVV10 gives -0.90, -1.84, -0.89, -1.35 and -1.32. Doubts: the gas sometimes reacted with the film in the learned potential.", "r²SCAN+rVV10": -1.32, "r²SCAN": -1.07}, {"member": "amorphous InGaZnO₄", "note": "Doubts: the gas often reacted with the film in the learned potential.", "r²SCAN": -0.56}, {"member": "amorphous In₂O₃", "note": "Doubts: the gas often reacted with the film in the learned potential; a relaxation failed.", "PBE0-D3(BJ)": -0.26}, {"member": "amorphous LaAlO₃", "note": "Doubts: the gas sometimes reacted with the film in DFT, and often in the learned potential; a relaxation failed; a relaxation is unfinished.", "r²SCAN+rVV10": -1.06, "rev-vdW-DF2": -0.88}, {"member": "amorphous La₂Hf₂O₇", "note": "In 2 of 5 cells, r²SCAN+rVV10 gives -0.57 and -1.02. Doubts: the gas often reacted with the film in the learned potential; a relaxation failed.", "r²SCAN": -0.51}, {"member": "amorphous La₂O₃", "note": "Doubts: the gas often reacted with the film in DFT; a relaxation is unfinished; a relaxation failed.", "r²SCAN": -0.88}, {"member": "amorphous La₂Si₂O₇", "note": "Doubts: the gas sometimes reacted with the film in the learned potential; the film settled round the gas; a relaxation failed.", "r²SCAN+rVV10": -1.07, "r²SCAN": -0.82}, {"member": "amorphous MgAl₂O₄", "note": "In 5 of 5 cells, r²SCAN+rVV10 gives -0.63, -0.70, -0.29, -0.52 and -1.29. Doubts: the gas often reacted with the film in the learned potential."}, {"member": "amorphous MgSiO₃", "note": "In 5 of 5 cells, r²SCAN+rVV10 gives -1.40, -1.45, -0.91, -1.57 and -1.58. Doubts: the gas sometimes reacted with the film in DFT.", "r²SCAN+rVV10": -1.45, "PBE0-D3(BJ)": -1.36, "r²SCAN": -1.23}, {"member": "amorphous Na₂Si₂O₅", "note": "Doubts: the gas sometimes reacted with the film in the learned potential.", "r²SCAN+rVV10": -1.32, "rev-vdW-DF2": -1.03, "PBE0-D3(BJ)": -1.25}, {"member": "amorphous Nb₂O₅", "note": "Doubts: the gas sometimes reacted with the film in DFT; the film settled round the gas.", "r²SCAN+rVV10": -1.32, "PBE0-D3(BJ)": -1.25}, {"member": "amorphous Sc₂O₃", "note": "In 5 of 5 cells, r²SCAN+rVV10 gives 0.47, -0.18, -0.75, -0.55 and -0.10. Doubts: the gas often reacted with the film in the learned potential."}, {"member": "amorphous SiBCN with 8% H", "note": "Doubts: the gas sometimes reacted with the film in DFT, and often in the learned potential.", "r²SCAN+rVV10": -0.98, "r²SCAN": -0.72}, {"member": "amorphous SiOCN with 11% H", "note": "In 5 of 5 cells, r²SCAN+rVV10 gives -0.71, -0.74, -0.80, -0.81 and -0.64. Doubts: the gas sometimes reacted with the film in the learned potential.", "r²SCAN+rVV10": -0.74, "PBE0-D3(BJ)": -0.74}, {"member": "amorphous SiO₂", "note": "In 5 of 5 cells, r²SCAN+rVV10 gives -0.49, -0.51, -0.54, -0.53 and -0.58.", "PBE0-D3(BJ)": -0.43}, {"member": "amorphous SiO₂ of low density", "note": "In 5 of 5 cells, r²SCAN+rVV10 gives -0.48, -0.56, -0.50, -0.48 and -0.55.", "r²SCAN": -0.34}, {"member": "amorphous SiO₂ of ordinary density, built by bond switching", "note": "In 5 of 5 cells, r²SCAN+rVV10 gives -0.56, -0.61, -0.57, -0.61 and -0.63."}, {"member": "amorphous SiO₂ with one OH group to six Si", "note": "In 5 of 5 cells, r²SCAN+rVV10 gives -0.75, -0.80, -0.84, -0.79 and -0.75."}, {"member": "amorphous SiOₓ with x = 1.5", "note": "In 5 of 5 cells, r²SCAN+rVV10 gives -0.64, -0.67, -0.65, -0.67 and -0.65."}, {"member": "amorphous SiOₓ with x = 1.75", "note": "In 5 of 5 cells, r²SCAN+rVV10 gives -0.52, -0.63, -0.70, -0.64 and -0.61.", "rev-vdW-DF2": -0.51}, {"member": "amorphous Si₂N₂O", "note": "In 5 of 5 cells, r²SCAN+rVV10 gives -0.70, -0.75, -0.45, -0.73 and -0.64. Doubts: the gas sometimes reacted with the film in DFT.", "r²SCAN": -0.43}, {"member": "amorphous Si₄O₅N₂", "note": "Doubts: the gas sometimes reacted with the film in DFT."}, {"member": "amorphous SnO₂", "note": "In 5 of 5 cells, r²SCAN+rVV10 gives -0.74, -0.05, -0.86, -0.71 and -1.30. Doubts: the gas sometimes reacted with the film in DFT, and often in the learned potential.", "r²SCAN+rVV10": -0.74}, {"member": "amorphous Ta₂O₅", "note": "Doubts: the gas sometimes reacted with the film in the learned potential.", "r²SCAN": -0.82}, {"member": "amorphous Ta₃N₅", "note": "In 5 of 5 cells, r²SCAN+rVV10 gives -0.49, -0.58, -0.64, -0.66 and -1.45. Doubts: the gas often reacted with the film in the learned potential.", "r²SCAN+rVV10": -0.64}, {"member": "amorphous TiO₂", "note": "Doubts: the gas sometimes reacted with the film in DFT.", "r²SCAN": -0.51}, {"member": "amorphous TiSi₂O₆", "PBE0-D3(BJ)": -1.03}, {"member": "amorphous WO₃", "note": "In 3 of 3 cells, r²SCAN+rVV10 gives -1.42, -1.52 and -1.40. Doubts: a relaxation failed; the film settled round the gas.", "r²SCAN+rVV10": -1.42, "PBE0-D3(BJ)": -1.35}, {"member": "amorphous Y₂O₃", "note": "Doubts: the gas often reacted with the film in the learned potential."}, {"member": "amorphous Y₂Si₂O₇", "note": "Doubts: the gas sometimes reacted with the film in the learned potential.", "r²SCAN+rVV10": -1.24, "rev-vdW-DF2": -1.06, "PBE0-D3(BJ)": -1.12, "r²SCAN": -0.98}, {"member": "amorphous ZnSnO₃", "note": "In 3 of 5 cells, r²SCAN+rVV10 gives -0.60, -0.52 and -0.59. Doubts: the gas sometimes reacted with the film in DFT, and often in the learned potential; a relaxation failed.", "rev-vdW-DF2": -0.38, "r²SCAN": -0.28}, {"member": "amorphous ZrO₂", "note": "In 5 of 5 cells, r²SCAN+rVV10 gives -0.30, -0.83, -0.90, -1.02 and -0.98. Doubts: the gas often reacted with the film in the learned potential."}, {"member": "amorphous ZrSiO₄", "note": "Doubts: the gas sometimes reacted with the film in DFT.", "r²SCAN+rVV10": -1.29, "rev-vdW-DF2": -1.06, "PBE0-D3(BJ)": -1.24, "r²SCAN": -1.06}, {"member": "amorphous Zr₂Al₂O₇", "note": "In 5 of 5 cells, r²SCAN+rVV10 gives -0.02, -0.08, -0.69, -0.75 and -0.94. Doubts: the gas sometimes reacted with the film in DFT, and often in the learned potential.", "rev-vdW-DF2": -0.47}, {"member": "amorphous silicon oxycarbide with 9% C and no H", "note": "In 5 of 5 cells, r²SCAN+rVV10 gives -0.60, -0.64, -0.85, -0.91 and -0.82. Doubts: the gas sometimes reacted with the film in the learned potential.", "r²SCAN+rVV10": -0.82, "rev-vdW-DF2": -0.74}, {"member": "borophosphosilicate glass with three B and two P to 14 Si", "rev-vdW-DF2": -0.56}, {"member": "borosilicate glass with four B to 15 Si", "note": "In 5 of 5 cells, r²SCAN+rVV10 gives -0.58, -0.55, -0.59, -0.85 and -0.62.", "rev-vdW-DF2": -0.51}, {"member": "densified amorphous SiO₂", "note": "In 5 of 5 cells, r²SCAN+rVV10 gives -0.41, -0.61, -0.46, -0.60 and -0.69."}, {"member": "fluorosilicate glass (SiOF) with 7% F", "note": "In 5 of 5 cells, r²SCAN+rVV10 gives -0.57, -0.51, -0.57, -0.54 and -0.56.", "r²SCAN+rVV10": -0.56, "PBE0-D3(BJ)": -0.43}, {"member": "hydrogenated amorphous carbon (a-C:H) with 36% H", "note": "In 5 of 5 cells, r²SCAN+rVV10 gives -0.58, -0.59, -0.45, -0.46 and -0.55. Doubts: the gas sometimes reacted with the film in the learned potential.", "PBE0-D3(BJ)": -0.47, "r²SCAN": -0.34}, {"member": "hydrogenated amorphous silicon carbide (SiC:H) with 42% H", "note": "In 5 of 5 cells, r²SCAN+rVV10 gives -0.52, -0.29, -0.44, -0.48 and -0.42.", "PBE0-D3(BJ)": -0.38}, {"member": "hydrogenated amorphous silicon carbonitride (SiCN:H) with 21% H", "note": "In 5 of 5 cells, r²SCAN+rVV10 gives -0.72, -0.56, -0.76, -0.86 and -1.25. Doubts: the gas sometimes reacted with the film in the learned potential.", "rev-vdW-DF2": -0.72}, {"member": "hydrogenated amorphous silicon carbonitride (SiCN:H) with 39% H", "note": "In 5 of 5 cells, r²SCAN+rVV10 gives -0.47, -0.58, -0.67, -0.61 and -0.74. Doubts: the gas sometimes reacted with the film in the learned potential.", "PBE0-D3(BJ)": -0.56}, {"member": "hydrogenated amorphous silicon nitride (SiN:H) with 20% H", "note": "In 5 of 5 cells, r²SCAN+rVV10 gives -0.82, -0.69, -0.43, -0.90 and -0.71. Doubts: the gas sometimes reacted with the film in the learned potential."}, {"member": "hydrogenated amorphous silicon, with 10% H", "note": "In 5 of 5 cells, r²SCAN+rVV10 gives -0.57, -0.21, -0.50, -0.32 and -0.63. Doubts: the gas sometimes reacted with the film in the learned potential."}, {"member": "organosilicate glass (SiCOH) with CH₂ as a quarter of its bridges", "note": "In 5 of 5 cells, r²SCAN+rVV10 gives -0.55, -0.53, -0.59, -0.60 and -0.57.", "rev-vdW-DF2": -0.51}, {"member": "organosilicate glass (SiCOH) with one methyl group to each Si", "note": "In 5 of 5 cells, r²SCAN+rVV10 gives -0.56, -0.47, -0.58, -0.57 and -0.58.", "rev-vdW-DF2": -0.51}, {"member": "organosilicate glass (SiCOH) with one methyl group to three Si", "note": "In 5 of 5 cells, r²SCAN+rVV10 gives -0.55, -0.55, -0.47, -0.51 and -0.50.", "r²SCAN+rVV10": -0.51, "r²SCAN": -0.34}, {"member": "organosilicate glass (SiCOH) with two methyl groups to three Si", "note": "In 5 of 5 cells, r²SCAN+rVV10 gives -0.50, -0.54, -0.47, -0.52 and -0.58."}, {"member": "phosphosilicate glass with one P to eight Si", "note": "In 5 of 5 cells, r²SCAN+rVV10 gives -0.60, -0.68, -0.62, -0.61 and -0.62."}, {"member": "porous organosilicate glass (SiCOH) with two methyl groups to three Si", "note": "In 5 of 5 cells, r²SCAN+rVV10 gives -0.50, -0.53, -0.48, -0.44 and -0.46.", "r²SCAN": -0.36}, {"member": "silicon-rich hydrogenated amorphous silicon nitride (SiN:H) with 13% H", "note": "In 5 of 5 cells, r²SCAN+rVV10 gives -0.62, -0.72, -0.73, -0.33 and -0.51. Doubts: the gas sometimes reacted with the film in the learned potential.", "PBE0-D3(BJ)": -0.56}]}, {"quantity": "the barrier to permeation, which is the highest energy on the lowest endless path minus the free gas's, in eV", "methods_and_checks": ["Plane-wave PAW DFT in VASP 6.6.1, at Γ, as medians over up to five periodic amorphous cells of about 100 to 150 atoms, each with one whole, neutral molecule or atom of the gas. The cells were quenched by a learned potential, or built by bond switching with an assumed chemistry, and then relaxed by DFT. A learned potential proposed the sites and paths, with N₂ standing in for O₂ and NO, and r²SCAN+rVV10 converged those that decide. The other methods are single points at its structures, and r²SCAN alone lacks long-range dispersion. There is no zero-point or thermal term. Only the whole gas is followed. One that reacts with a film may be held more tightly, or pass through in another form, which these values leave out. r²SCAN+rVV10's medians, with zero-point energy, were compared with measurements by marks that were set beforehand. Plain, melt-quenched amorphous SiO₂ passes, against silica glass. For He, Ne, H₂, O₂, Ar and N₂ the barriers to diffusion are off by 0.11 eV (14%) on average, and the permeabilities, at 200 to 1,000 °C, by a factor of 5. With Kr too, the permeabilities' activation energies are off by 0.16 eV (19%). Ar's barriers are too high, and O₂'s and N₂'s too low. SiO₂ of ordinary density that was built by bond switching is too open: its permeabilities are about 30 times too high, and their activation energies just miss their mark of 25%. A looser set of four barriers to diffusion, whose real films may differ from these cells, is off by 44%, and misses its mark of 35%. He's in amorphous ZrSiO₄ is within 1%, and water's is too low by under 10% in SiO₂ and by about a quarter in porous SiCOH, but H₂'s in hydrogenated carbon is six times too high. Against membranes that probably have pores or defects, with no mark, the activation energies of He and H₂ in SiC:H are six to eight times too high, and in the most methylated SiCOH, He's is about 20% too high and CO₂'s a third of the measured one. So a deposited film may pass a gas far more easily than these cells do. No other member was checked."], "members": [{"member": "amorphous Al₂O₃", "note": "In 1 of 5 cells, r²SCAN+rVV10 gives 1.99. Doubts: the gas often reacted with the film in DFT; the cells with no path may be the higher ones; in DFT the gas reacts on its path; a lower path may have been missed.", "r²SCAN+rVV10": 1.99, "rev-vdW-DF2": 2.27, "PBE0-D3(BJ)": 2.04, "r²SCAN": 2.24}, {"member": "amorphous Al₂SiO₅", "note": "Doubts: the gas sometimes reacted with the film in the learned potential; a lower path may have been missed; a cell's value may be too low."}, {"member": "amorphous As₂Se₃", "note": "In 5 of 5 cells, r²SCAN+rVV10 gives 0.31, 0.40, 0.25, 0.06 and -0.04. Doubts: a cell's value may be too low; a lower path may have been missed.", "rev-vdW-DF2": 0.26}, {"member": "amorphous CaMgSi₂O₆", "note": "In 5 of 5 cells, r²SCAN+rVV10 gives 0.69, 1.32, 0.28, 0.29 and 0.23. Doubts: the gas sometimes reacted with the film in DFT; in DFT the gas reacts on its path; a lower path may have been missed; a cell's value may be too low.", "PBE0-D3(BJ)": 0.38}, {"member": "amorphous Ga₂O₃", "note": "In 1 of 5 cells, r²SCAN+rVV10 gives 2.11. Doubts: the gas often reacted with the film in DFT; the cells with no path may be the higher ones; in DFT the gas reacts on its path; a cell's value may be too low; a relaxation failed.", "r²SCAN+rVV10": 2.11, "rev-vdW-DF2": 2.38, "PBE0-D3(BJ)": 2.23, "r²SCAN": 2.39}, {"member": "amorphous GeO₂", "note": "In 5 of 5 cells, r²SCAN+rVV10 gives -0.24, -0.28, -0.02, -0.20 and -0.19. Doubts: a relaxation failed; a cell's value may be too low; a lower path may have been missed.", "rev-vdW-DF2": 0.0}, {"member": "amorphous GeSe", "note": "In 5 of 5 cells, r²SCAN+rVV10 gives 0.03, 0.61, 0.54, 0.92 and 0.79. Doubts: a lower path may have been missed; a relaxation failed; a cell's highest top wasn't reached."}, {"member": "amorphous GeSe₂", "note": "In 5 of 5 cells, r²SCAN+rVV10 gives 0.23, 0.04, 0.01, 0.11 and -0.08. Doubts: a lower path may have been missed; a cell's value may be too low."}, {"member": "amorphous GeS₂", "note": "In 5 of 5 cells, r²SCAN+rVV10 gives 0.02, 0.09, -0.09, -0.15 and -0.15. Doubts: a lower path may have been missed; a relaxation failed; a cell's highest top wasn't reached; a cell's value may be too low."}, {"member": "amorphous HfAl₂O₅", "note": "In 2 of 5 cells, r²SCAN+rVV10 gives 1.30 and 1.95. Doubts: the gas sometimes reacted with the film in DFT, and often in the learned potential; the cells with no path may be the higher ones; the film settled round the gas; in DFT the gas reacts on its path.", "r²SCAN+rVV10": 1.62, "rev-vdW-DF2": 1.84, "PBE0-D3(BJ)": 1.68, "r²SCAN": 1.89}, {"member": "amorphous HfSiO₄", "note": "In 5 of 5 cells, r²SCAN+rVV10 gives 0.66, 0.32, 0.64, -0.02 and 0.16. Doubts: the gas sometimes reacted with the film in the learned potential; a lower path may have been missed; a cell's value is only a lower bound; a cell's highest top wasn't reached; a cell's value may be too low.", "PBE0-D3(BJ)": 0.38}, {"member": "amorphous Hf₂Si₂O₅N₂", "note": "In 4 of 5 cells, r²SCAN+rVV10 gives 2.13, 2.75, 0.92 and 1.39. Doubts: the gas sometimes reacted with the film in DFT; the cells with no path may be the higher ones; in DFT the gas reacts on its path; a lower path may have been missed.", "r²SCAN+rVV10": 1.76, "rev-vdW-DF2": 1.86, "PBE0-D3(BJ)": 1.89, "r²SCAN": 2.05}, {"member": "amorphous InGaZnO₄", "note": "In 1 of 5 cells, r²SCAN+rVV10 gives 2.53. Doubts: the gas often reacted with the film in DFT; the cells with no path may be the higher ones; in DFT the gas reacts on its path.", "r²SCAN+rVV10": 2.53, "rev-vdW-DF2": 2.76, "PBE0-D3(BJ)": 2.73, "r²SCAN": 2.83}, {"member": "amorphous LaAlO₃", "note": "In 1 of 5 cells, r²SCAN+rVV10 gives 1.53. Doubts: the gas often reacted with the film in DFT; the cells with no path may be the higher ones; in DFT the gas reacts on its path; a cell's value may be too low; a lower path may have been missed.", "r²SCAN+rVV10": 1.53, "rev-vdW-DF2": 1.64, "PBE0-D3(BJ)": 1.56, "r²SCAN": 1.78}, {"member": "amorphous La₂Si₂O₇", "note": "In 5 of 5 cells, r²SCAN+rVV10 gives 0.74, 1.00, 0.62, 0.71 and 0.92. Doubts: the gas sometimes reacted with the film in DFT; a relaxation failed; a cell's highest top wasn't reached; a lower path may have been missed; the film settled round the gas.", "r²SCAN+rVV10": 0.74}, {"member": "amorphous MgAl₂O₄", "note": "In 2 of 5 cells, r²SCAN+rVV10 gives 2.42 and 1.96. Doubts: the gas often reacted with the film in DFT; the cells with no path may be the higher ones; in DFT the gas reacts on its path.", "r²SCAN+rVV10": 2.19, "rev-vdW-DF2": 2.56, "PBE0-D3(BJ)": 2.1, "r²SCAN": 2.4}, {"member": "amorphous MgSiO₃", "note": "In 5 of 5 cells, r²SCAN+rVV10 gives 1.47, 0.52, 1.20, 1.52 and 0.94. Doubts: the gas sometimes reacted with the film in DFT; a lower path may have been missed; a cell's value may be too low; in DFT the gas reacts on its path.", "rev-vdW-DF2": 1.42, "r²SCAN": 1.44}, {"member": "amorphous Na₂Si₂O₅", "note": "In 5 of 5 cells, r²SCAN+rVV10 gives 0.17, 0.03, 0.14, -0.33 and 0.16. Doubts: the gas sometimes reacted with the film in DFT; a cell's value may be too low; a lower path may have been missed.", "rev-vdW-DF2": 0.38, "r²SCAN": 0.34}, {"member": "amorphous Nb₂O₅", "note": "In 5 of 5 cells, r²SCAN+rVV10 gives 0.39, 0.56, 0.08, 0.06 and -0.41. Doubts: the gas sometimes reacted with the film in DFT; a cell's value may be too low; a lower path may have been missed; a cell's value is only a lower bound; the film settled round the gas; a relaxation failed."}, {"member": "amorphous SiBCN with 8% H", "note": "In 4 of 5 cells, r²SCAN+rVV10 gives 0.29, -0.19, 0.79 and 0.18. Doubts: the gas sometimes reacted with the film in DFT, and often in the learned potential; the cells with no path may be the higher ones; a relaxation failed; a cell's highest top wasn't reached; a lower path may have been missed."}, {"member": "amorphous SiOCN with 11% H", "note": "In 5 of 5 cells, r²SCAN+rVV10 gives -0.17, 0.10, 0.03, -0.46 and 0.62. Doubts: the gas sometimes reacted with the film in the learned potential."}, {"member": "amorphous SiO₂", "note": "In 5 of 5 cells, r²SCAN+rVV10 gives 0.14, 0.13, 0.11, -0.22 and 0.14. Doubts: a relaxation failed; a cell's highest top wasn't reached; a lower path may have been missed; a cell's value is only a lower bound; a cell's value may be too low."}, {"member": "amorphous SiO₂ of low density", "note": "In 5 of 5 cells, r²SCAN+rVV10 gives -0.27, -0.28, -0.26, -0.03 and -0.10. Doubts: a relaxation failed; a lower path may have been missed; a cell's value may be too low.", "r²SCAN+rVV10": -0.26, "PBE0-D3(BJ)": -0.26}, {"member": "amorphous SiO₂ of ordinary density, built by bond switching", "note": "In 5 of 5 cells, r²SCAN+rVV10 gives -0.10, 0.25, -0.03, 0.08 and 0.46. Doubts: a lower path may have been missed."}, {"member": "amorphous SiO₂ with one OH group to six Si", "note": "In 5 of 5 cells, r²SCAN+rVV10 gives 0.52, -0.24, 0.33, 0.08 and 0.10. Doubts: a lower path may have been missed.", "rev-vdW-DF2": 0.28}, {"member": "amorphous SiOₓ with x = 1.5", "note": "In 5 of 5 cells, r²SCAN+rVV10 gives 0.45, 0.22, 0.21, 0.65 and -0.21."}, {"member": "amorphous SiOₓ with x = 1.75", "note": "In 5 of 5 cells, r²SCAN+rVV10 gives 0.27, -0.05, 0.50, -0.05 and 0.32.", "rev-vdW-DF2": 0.43, "PBE0-D3(BJ)": 0.38}, {"member": "amorphous Si₂N₂O", "note": "In 5 of 5 cells, r²SCAN+rVV10 gives 2.69, 2.77, 2.70, 2.29 and 4.40. Doubts: the gas sometimes reacted with the film in DFT; in DFT the gas reacts on its path.", "r²SCAN+rVV10": 2.7, "rev-vdW-DF2": 2.7, "PBE0-D3(BJ)": 2.67, "r²SCAN": 2.96}, {"member": "amorphous Si₄O₅N₂", "note": "In 5 of 5 cells, r²SCAN+rVV10 gives 0.66, 0.93, 0.42, 0.89 and 0.06. Doubts: the gas sometimes reacted with the film in DFT; a lower path may have been missed."}, {"member": "amorphous SnO₂", "note": "In 1 of 5 cells, r²SCAN+rVV10 gives 2.49. Doubts: the gas often reacted with the film in DFT; the cells with no path may be the higher ones; a cell's value is only a lower bound.", "r²SCAN+rVV10": 2.49, "rev-vdW-DF2": 2.52, "PBE0-D3(BJ)": 2.73, "r²SCAN": 2.8}, {"member": "amorphous Ta₂O₅", "note": "In 5 of 5 cells, r²SCAN+rVV10 gives 0.55, 1.50, 0.99, -0.12 and 0.95. Doubts: the gas sometimes reacted with the film in DFT; a lower path may have been missed; in DFT the gas reacts on its path; a cell's value may be too low.", "PBE0-D3(BJ)": 0.98}, {"member": "amorphous TiO₂", "note": "In 5 of 5 cells, r²SCAN+rVV10 gives 2.10, 0.79, 1.54, 1.31 and 1.40. Doubts: the gas sometimes reacted with the film in DFT; in DFT the gas reacts on its path; a lower path may have been missed.", "r²SCAN+rVV10": 1.4, "rev-vdW-DF2": 1.57, "PBE0-D3(BJ)": 1.51, "r²SCAN": 1.69}, {"member": "amorphous TiSi₂O₆", "note": "In 5 of 5 cells, r²SCAN+rVV10 gives 0.27, -0.18, -0.10, 0.05 and 0.20. Doubts: a cell's value may be too low; a lower path may have been missed."}, {"member": "amorphous WO₃", "note": "In 3 of 3 cells, r²SCAN+rVV10 gives -0.24, -0.40 and -0.32. Doubts: a relaxation failed; a cell's highest top wasn't reached; a cell's value may be too low; a lower path may have been missed; the film settled round the gas."}, {"member": "amorphous Y₂Si₂O₇", "note": "Doubts: the gas sometimes reacted with the film in DFT; in DFT the gas reacts on its path; a lower path may have been missed; a relaxation failed; a cell's highest top wasn't reached; a cell's value may be too low.", "rev-vdW-DF2": 1.36, "r²SCAN": 1.46}, {"member": "amorphous ZnSnO₃", "note": "In 1 of 5 cells, r²SCAN+rVV10 gives 2.55. Doubts: the gas often reacted with the film in DFT; the cells with no path may be the higher ones; a relaxation failed.", "r²SCAN+rVV10": 2.55, "rev-vdW-DF2": 2.81, "PBE0-D3(BJ)": 2.61, "r²SCAN": 2.82}, {"member": "amorphous ZrSiO₄", "note": "In 5 of 5 cells, r²SCAN+rVV10 gives 0.29, 0.83, 0.47, 0.49 and -0.23. Doubts: the gas sometimes reacted with the film in DFT; a cell's value may be too low; a lower path may have been missed.", "r²SCAN+rVV10": 0.47, "r²SCAN": 0.74}, {"member": "amorphous silicon oxycarbide with 9% C and no H", "note": "In 5 of 5 cells, r²SCAN+rVV10 gives 0.75, -0.29, -0.01, 0.08 and -0.12. Doubts: the gas sometimes reacted with the film in the learned potential; a lower path may have been missed."}, {"member": "borophosphosilicate glass with three B and two P to 14 Si", "note": "In 5 of 5 cells, r²SCAN+rVV10 gives -0.03, 0.16, 0.06, -0.01 and -0.14. Doubts: a lower path may have been missed."}, {"member": "borosilicate glass with four B to 15 Si", "note": "In 5 of 5 cells, r²SCAN+rVV10 gives -0.18, 0.12, 0.35, 0.10 and 0.42. Doubts: a relaxation failed; a cell's highest top wasn't reached; a lower path may have been missed."}, {"member": "densified amorphous SiO₂", "note": "Doubts: a lower path may have been missed."}, {"member": "fluorosilicate glass (SiOF) with 7% F", "note": "In 5 of 5 cells, r²SCAN+rVV10 gives 0.00, -0.09, 0.10, -0.15 and -0.19. Doubts: a cell's value may be too low."}, {"member": "hydrogenated amorphous carbon (a-C:H) with 36% H", "note": "Doubts: the gas sometimes reacted with the film in the learned potential.", "rev-vdW-DF2": 1.06, "PBE0-D3(BJ)": 0.99}, {"member": "hydrogenated amorphous silicon carbide (SiC:H) with 42% H", "note": "Doubts: a lower path may have been missed; a relaxation failed; a cell's highest top wasn't reached.", "PBE0-D3(BJ)": 0.96}, {"member": "hydrogenated amorphous silicon carbonitride (SiCN:H) with 21% H", "note": "Doubts: the gas sometimes reacted with the film in the learned potential; the cells with no path may be the higher ones; a lower path may have been missed.", "PBE0-D3(BJ)": 0.88}, {"member": "hydrogenated amorphous silicon carbonitride (SiCN:H) with 39% H", "note": "In 5 of 5 cells, r²SCAN+rVV10 gives -0.19, 0.14, -0.02, -0.20 and 0.78. Doubts: the gas sometimes reacted with the film in the learned potential.", "r²SCAN": 0.17}, {"member": "hydrogenated amorphous silicon nitride (SiN:H) with 20% H", "note": "In 4 of 5 cells, r²SCAN+rVV10 gives 0.93, 1.63, 2.64 and 0.25. Doubts: the gas sometimes reacted with the film in DFT; the cells with no path may be the higher ones; in DFT the gas reacts on its path.", "rev-vdW-DF2": 1.38, "r²SCAN": 1.5}, {"member": "hydrogenated amorphous silicon, with 10% H", "note": "In 5 of 5 cells, r²SCAN+rVV10 gives 3.25, 1.35, 2.64, 1.00 and 2.60. Doubts: the gas sometimes reacted with the film in DFT; the gas is partly an ion; a lower path may have been missed; a relaxation failed; a cell's value may be too low.", "r²SCAN+rVV10": 2.6, "rev-vdW-DF2": 2.5, "PBE0-D3(BJ)": 2.55, "r²SCAN": 2.83}, {"member": "organosilicate glass (SiCOH) with CH₂ as a quarter of its bridges", "note": "In 5 of 5 cells, r²SCAN+rVV10 gives 0.30, 0.00, -0.19, -0.14 and 0.37.", "r²SCAN+rVV10": 0.0}, {"member": "organosilicate glass (SiCOH) with one methyl group to each Si", "note": "In 5 of 5 cells, r²SCAN+rVV10 gives -0.14, 0.01, -0.14, -0.16 and -0.24. Doubts: a lower path may have been missed."}, {"member": "organosilicate glass (SiCOH) with one methyl group to three Si", "note": "In 5 of 5 cells, r²SCAN+rVV10 gives -0.08, -0.21, 0.08, -0.03 and -0.01. Doubts: a cell's value may be too low; a lower path may have been missed.", "rev-vdW-DF2": 0.07}, {"member": "organosilicate glass (SiCOH) with two methyl groups to three Si", "note": "In 5 of 5 cells, r²SCAN+rVV10 gives 0.03, -0.21, -0.15, -0.22 and -0.08. Doubts: a lower path may have been missed.", "PBE0-D3(BJ)": -0.07}, {"member": "phosphosilicate glass with one P to eight Si", "note": "In 5 of 5 cells, r²SCAN+rVV10 gives 0.19, 0.13, 0.14, -0.01 and -0.03. Doubts: a lower path may have been missed; a cell's value may be too low.", "r²SCAN": 0.34}, {"member": "porous organosilicate glass (SiCOH) with two methyl groups to three Si", "note": "In 5 of 5 cells, r²SCAN+rVV10 gives -0.20, -0.26, -0.26, -0.24 and -0.33. Doubts: a cell's value may be too low; a lower path may have been missed.", "r²SCAN+rVV10": -0.26}, {"member": "silicon-rich hydrogenated amorphous silicon nitride (SiN:H) with 13% H", "note": "In 1 of 5 cells, r²SCAN+rVV10 gives 4.20. Doubts: the gas sometimes reacted with the film in DFT; the cells with no path may be the higher ones.", "r²SCAN+rVV10": 4.2, "rev-vdW-DF2": 4.2, "PBE0-D3(BJ)": 4.18, "r²SCAN": 4.43}]}, {"quantity": "the barrier to diffusion, which is the highest energy on the lowest endless path minus the lowest site's, in eV", "methods_and_checks": ["Plane-wave PAW DFT in VASP 6.6.1, at Γ, as medians over up to five periodic amorphous cells of about 100 to 150 atoms, each with one whole, neutral molecule or atom of the gas. The cells were quenched by a learned potential, or built by bond switching with an assumed chemistry, and then relaxed by DFT. A learned potential proposed the sites and paths, with N₂ standing in for O₂ and NO, and r²SCAN+rVV10 converged those that decide. The other methods are single points at its structures, and r²SCAN alone lacks long-range dispersion. There is no zero-point or thermal term. Only the whole gas is followed. One that reacts with a film may be held more tightly, or pass through in another form, which these values leave out. r²SCAN+rVV10's medians, with zero-point energy, were compared with measurements by marks that were set beforehand. Plain, melt-quenched amorphous SiO₂ passes, against silica glass. For He, Ne, H₂, O₂, Ar and N₂ the barriers to diffusion are off by 0.11 eV (14%) on average, and the permeabilities, at 200 to 1,000 °C, by a factor of 5. With Kr too, the permeabilities' activation energies are off by 0.16 eV (19%). Ar's barriers are too high, and O₂'s and N₂'s too low. SiO₂ of ordinary density that was built by bond switching is too open: its permeabilities are about 30 times too high, and their activation energies just miss their mark of 25%. A looser set of four barriers to diffusion, whose real films may differ from these cells, is off by 44%, and misses its mark of 35%. He's in amorphous ZrSiO₄ is within 1%, and water's is too low by under 10% in SiO₂ and by about a quarter in porous SiCOH, but H₂'s in hydrogenated carbon is six times too high. Against membranes that probably have pores or defects, with no mark, the activation energies of He and H₂ in SiC:H are six to eight times too high, and in the most methylated SiCOH, He's is about 20% too high and CO₂'s a third of the measured one. So a deposited film may pass a gas far more easily than these cells do. No other member was checked."], "members": [{"member": "amorphous Al₂O₃", "note": "In 1 of 5 cells, r²SCAN+rVV10 gives 3.22. Doubts: the gas often reacted with the film in DFT; the cells with no path may be the higher ones; in DFT the gas reacts on its path; a lower path may have been missed.", "r²SCAN+rVV10": 3.22, "rev-vdW-DF2": 3.23, "PBE0-D3(BJ)": 3.22, "r²SCAN": 3.21}, {"member": "amorphous Al₂SiO₅", "note": "In 5 of 5 cells, r²SCAN+rVV10 gives 2.09, 2.72, 2.46, 1.96 and 2.07. Doubts: the gas sometimes reacted with the film in the learned potential; a lower path may have been missed; a cell's value may be too low.", "r²SCAN+rVV10": 2.09, "rev-vdW-DF2": 2.07, "PBE0-D3(BJ)": 2.03, "r²SCAN": 2.09}, {"member": "amorphous As₂Se₃", "note": "In 5 of 5 cells, r²SCAN+rVV10 gives 0.84, 0.91, 0.85, 0.71 and 0.58. Doubts: a cell's value may be too low; a lower path may have been missed."}, {"member": "amorphous CaMgSi₂O₆", "note": "In 5 of 5 cells, r²SCAN+rVV10 gives 1.97, 2.40, 1.34, 1.71 and 1.56. Doubts: the gas sometimes reacted with the film in DFT; in DFT the gas reacts on its path; a lower path may have been missed; a cell's value may be too low.", "r²SCAN+rVV10": 1.71, "rev-vdW-DF2": 1.72, "PBE0-D3(BJ)": 1.71, "r²SCAN": 1.72}, {"member": "amorphous Ga₂O₃", "note": "In 1 of 5 cells, r²SCAN+rVV10 gives 2.61. Doubts: the gas often reacted with the film in DFT; the cells with no path may be the higher ones; in DFT the gas reacts on its path; a cell's value may be too low; a relaxation failed.", "r²SCAN+rVV10": 2.61, "rev-vdW-DF2": 2.5, "PBE0-D3(BJ)": 2.69, "r²SCAN": 2.62}, {"member": "amorphous GeO₂", "note": "Doubts: a relaxation failed; a cell's value may be too low; a lower path may have been missed.", "PBE0-D3(BJ)": 0.68}, {"member": "amorphous GeSe", "note": "Doubts: a lower path may have been missed; a relaxation failed; a cell's highest top wasn't reached."}, {"member": "amorphous GeSe₂", "note": "In 5 of 5 cells, r²SCAN+rVV10 gives 0.79, 0.60, 0.54, 0.62 and 0.58. Doubts: a lower path may have been missed; a cell's value may be too low."}, {"member": "amorphous GeS₂", "note": "In 5 of 5 cells, r²SCAN+rVV10 gives 0.88, 1.53, 0.54, 0.49 and 0.51. Doubts: a lower path may have been missed; a relaxation failed; a cell's highest top wasn't reached; a cell's value may be too low."}, {"member": "amorphous HfAl₂O₅", "note": "In 2 of 5 cells, r²SCAN+rVV10 gives 2.12 and 3.00. Doubts: the gas sometimes reacted with the film in DFT, and often in the learned potential; the cells with no path may be the higher ones; the film settled round the gas; in DFT the gas reacts on its path.", "r²SCAN+rVV10": 2.56, "rev-vdW-DF2": 2.62, "PBE0-D3(BJ)": 2.46, "r²SCAN": 2.53}, {"member": "amorphous HfSiO₄", "note": "In 5 of 5 cells, r²SCAN+rVV10 gives 2.03, 1.59, 2.44, 1.33 and 1.56. Doubts: the gas sometimes reacted with the film in the learned potential; a lower path may have been missed; a cell's value is only a lower bound; a cell's highest top wasn't reached; a cell's value may be too low.", "r²SCAN+rVV10": 1.59, "rev-vdW-DF2": 1.64, "PBE0-D3(BJ)": 1.56, "r²SCAN": 1.59}, {"member": "amorphous Hf₂Si₂O₅N₂", "note": "In 4 of 5 cells, r²SCAN+rVV10 gives 3.03, 4.59, 1.81 and 2.74. Doubts: the gas sometimes reacted with the film in DFT; the cells with no path may be the higher ones; in DFT the gas reacts on its path; a lower path may have been missed.", "r²SCAN+rVV10": 2.89, "rev-vdW-DF2": 2.75, "PBE0-D3(BJ)": 2.93, "r²SCAN": 2.91}, {"member": "amorphous InGaZnO₄", "note": "In 1 of 5 cells, r²SCAN+rVV10 gives 2.99. Doubts: the gas often reacted with the film in DFT; the cells with no path may be the higher ones; in DFT the gas reacts on its path.", "r²SCAN+rVV10": 2.99, "rev-vdW-DF2": 2.95, "PBE0-D3(BJ)": 2.99, "r²SCAN": 2.99}, {"member": "amorphous LaAlO₃", "note": "In 1 of 5 cells, r²SCAN+rVV10 gives 2.66. Doubts: the gas often reacted with the film in DFT; the cells with no path may be the higher ones; in DFT the gas reacts on its path; a cell's value may be too low; a lower path may have been missed.", "r²SCAN+rVV10": 2.66, "rev-vdW-DF2": 2.6, "PBE0-D3(BJ)": 2.68, "r²SCAN": 2.67}, {"member": "amorphous La₂Si₂O₇", "note": "In 5 of 5 cells, r²SCAN+rVV10 gives 1.87, 2.07, 2.13, 1.70 and 1.83. Doubts: the gas sometimes reacted with the film in DFT; a relaxation failed; a cell's highest top wasn't reached; a lower path may have been missed; the film settled round the gas.", "r²SCAN+rVV10": 1.87, "rev-vdW-DF2": 1.86, "PBE0-D3(BJ)": 1.92, "r²SCAN": 1.84}, {"member": "amorphous MgAl₂O₄", "note": "In 2 of 5 cells, r²SCAN+rVV10 gives 2.71 and 2.48. Doubts: the gas often reacted with the film in DFT; the cells with no path may be the higher ones; in DFT the gas reacts on its path.", "r²SCAN+rVV10": 2.59, "rev-vdW-DF2": 2.74, "PBE0-D3(BJ)": 2.46, "r²SCAN": 2.55}, {"member": "amorphous MgSiO₃", "note": "In 5 of 5 cells, r²SCAN+rVV10 gives 2.87, 1.97, 2.11, 3.09 and 2.52. Doubts: the gas sometimes reacted with the film in DFT; a lower path may have been missed; a cell's value may be too low; in DFT the gas reacts on its path.", "r²SCAN+rVV10": 2.52, "rev-vdW-DF2": 2.14, "PBE0-D3(BJ)": 2.6, "r²SCAN": 2.58}, {"member": "amorphous Na₂Si₂O₅", "note": "Doubts: the gas sometimes reacted with the film in DFT; a cell's value may be too low; a lower path may have been missed.", "r²SCAN+rVV10": 1.35, "rev-vdW-DF2": 1.39, "PBE0-D3(BJ)": 1.38, "r²SCAN": 1.38}, {"member": "amorphous Nb₂O₅", "note": "In 5 of 5 cells, r²SCAN+rVV10 gives 1.32, 1.70, 1.40, 1.54 and 1.10. Doubts: the gas sometimes reacted with the film in DFT; a cell's value may be too low; a lower path may have been missed; a cell's value is only a lower bound; the film settled round the gas; a relaxation failed.", "r²SCAN+rVV10": 1.4, "rev-vdW-DF2": 1.33, "PBE0-D3(BJ)": 1.49, "r²SCAN": 1.41}, {"member": "amorphous SiBCN with 8% H", "note": "In 4 of 5 cells, r²SCAN+rVV10 gives 1.39, 0.73, 1.55 and 1.44. Doubts: the gas sometimes reacted with the film in DFT, and often in the learned potential; the cells with no path may be the higher ones; a relaxation failed; a cell's highest top wasn't reached; a lower path may have been missed.", "r²SCAN+rVV10": 1.42, "rev-vdW-DF2": 1.47, "PBE0-D3(BJ)": 1.43, "r²SCAN": 1.4}, {"member": "amorphous SiOCN with 11% H", "note": "Doubts: the gas sometimes reacted with the film in the learned potential."}, {"member": "amorphous SiO₂", "note": "In 5 of 5 cells, r²SCAN+rVV10 gives 0.63, 0.63, 0.65, 0.31 and 0.73. Doubts: a relaxation failed; a cell's highest top wasn't reached; a lower path may have been missed; a cell's value is only a lower bound; a cell's value may be too low."}, {"member": "amorphous SiO₂ of low density", "note": "In 5 of 5 cells, r²SCAN+rVV10 gives 0.21, 0.28, 0.24, 0.45 and 0.45. Doubts: a relaxation failed; a lower path may have been missed; a cell's value may be too low.", "r²SCAN+rVV10": 0.28}, {"member": "amorphous SiO₂ of ordinary density, built by bond switching", "note": "Doubts: a lower path may have been missed.", "r²SCAN": 0.68}, {"member": "amorphous SiO₂ with one OH group to six Si", "note": "Doubts: a lower path may have been missed.", "rev-vdW-DF2": 0.94}, {"member": "amorphous SiOₓ with x = 1.5", "note": "In 5 of 5 cells, r²SCAN+rVV10 gives 1.10, 0.89, 0.86, 1.32 and 0.44."}, {"member": "amorphous SiOₓ with x = 1.75", "note": "In 5 of 5 cells, r²SCAN+rVV10 gives 0.79, 0.58, 1.20, 0.59 and 0.93."}, {"member": "amorphous Si₂N₂O", "note": "In 5 of 5 cells, r²SCAN+rVV10 gives 3.39, 3.53, 3.14, 3.02 and 5.04. Doubts: the gas sometimes reacted with the film in DFT; in DFT the gas reacts on its path.", "r²SCAN+rVV10": 3.39, "rev-vdW-DF2": 3.3, "PBE0-D3(BJ)": 3.23, "r²SCAN": 3.38}, {"member": "amorphous Si₄O₅N₂", "note": "Doubts: the gas sometimes reacted with the film in DFT; a lower path may have been missed.", "r²SCAN+rVV10": 1.3, "rev-vdW-DF2": 1.34, "PBE0-D3(BJ)": 1.36, "r²SCAN": 1.32}, {"member": "amorphous SnO₂", "note": "In 1 of 5 cells, r²SCAN+rVV10 gives 3.20. Doubts: the gas often reacted with the film in DFT; the cells with no path may be the higher ones; a cell's value is only a lower bound.", "r²SCAN+rVV10": 3.2, "rev-vdW-DF2": 2.98, "PBE0-D3(BJ)": 3.33, "r²SCAN": 3.22}, {"member": "amorphous Ta₂O₅", "note": "Doubts: the gas sometimes reacted with the film in DFT; a lower path may have been missed; in DFT the gas reacts on its path; a cell's value may be too low.", "r²SCAN+rVV10": 2.06, "rev-vdW-DF2": 2.12, "PBE0-D3(BJ)": 1.87, "r²SCAN": 2.02}, {"member": "amorphous TiO₂", "note": "In 5 of 5 cells, r²SCAN+rVV10 gives 3.14, 1.58, 2.26, 2.13 and 1.98. Doubts: the gas sometimes reacted with the film in DFT; in DFT the gas reacts on its path; a lower path may have been missed.", "r²SCAN+rVV10": 2.13, "rev-vdW-DF2": 2.16, "PBE0-D3(BJ)": 2.11, "r²SCAN": 2.13}, {"member": "amorphous TiSi₂O₆", "note": "Doubts: a cell's value may be too low; a lower path may have been missed.", "rev-vdW-DF2": 1.19}, {"member": "amorphous WO₃", "note": "Doubts: a relaxation failed; a cell's highest top wasn't reached; a cell's value may be too low; a lower path may have been missed; the film settled round the gas.", "r²SCAN+rVV10": 1.12, "rev-vdW-DF2": 0.98}, {"member": "amorphous Y₂Si₂O₇", "note": "In 5 of 5 cells, r²SCAN+rVV10 gives 2.71, 2.33, 2.96, 2.16 and 2.30. Doubts: the gas sometimes reacted with the film in DFT; in DFT the gas reacts on its path; a lower path may have been missed; a relaxation failed; a cell's highest top wasn't reached; a cell's value may be too low.", "r²SCAN+rVV10": 2.33, "rev-vdW-DF2": 2.31, "PBE0-D3(BJ)": 2.36, "r²SCAN": 2.34}, {"member": "amorphous ZnSnO₃", "note": "In 1 of 5 cells, r²SCAN+rVV10 gives 3.14. Doubts: the gas often reacted with the film in DFT; the cells with no path may be the higher ones; a relaxation failed.", "r²SCAN+rVV10": 3.14, "rev-vdW-DF2": 3.24, "PBE0-D3(BJ)": 2.96, "r²SCAN": 3.1}, {"member": "amorphous ZrSiO₄", "note": "In 5 of 5 cells, r²SCAN+rVV10 gives 1.44, 2.23, 1.80, 1.61 and 1.06. Doubts: the gas sometimes reacted with the film in DFT; a cell's value may be too low; a lower path may have been missed.", "r²SCAN+rVV10": 1.61, "rev-vdW-DF2": 1.62, "PBE0-D3(BJ)": 1.67, "r²SCAN": 1.64}, {"member": "amorphous silicon oxycarbide with 9% C and no H", "note": "In 5 of 5 cells, r²SCAN+rVV10 gives 1.35, 0.34, 0.84, 1.00 and 0.70. Doubts: the gas sometimes reacted with the film in the learned potential; a lower path may have been missed."}, {"member": "borophosphosilicate glass with three B and two P to 14 Si", "note": "In 5 of 5 cells, r²SCAN+rVV10 gives 0.95, 0.85, 0.79, 0.69 and 0.90. Doubts: a lower path may have been missed."}, {"member": "borosilicate glass with four B to 15 Si", "note": "Doubts: a relaxation failed; a cell's highest top wasn't reached; a lower path may have been missed.", "rev-vdW-DF2": 0.96}, {"member": "densified amorphous SiO₂", "note": "Doubts: a lower path may have been missed.", "rev-vdW-DF2": 1.36}, {"member": "fluorosilicate glass (SiOF) with 7% F", "note": "In 5 of 5 cells, r²SCAN+rVV10 gives 0.57, 0.42, 0.67, 0.39 and 0.37. Doubts: a cell's value may be too low."}, {"member": "hydrogenated amorphous carbon (a-C:H) with 36% H", "note": "Doubts: the gas sometimes reacted with the film in the learned potential.", "r²SCAN+rVV10": 1.41, "rev-vdW-DF2": 1.49, "PBE0-D3(BJ)": 1.36, "r²SCAN": 1.4}, {"member": "hydrogenated amorphous silicon carbide (SiC:H) with 42% H", "note": "In 5 of 5 cells, r²SCAN+rVV10 gives 1.57, 1.51, 0.83, 1.43 and 0.83. Doubts: a lower path may have been missed; a relaxation failed; a cell's highest top wasn't reached.", "r²SCAN+rVV10": 1.43, "rev-vdW-DF2": 1.52, "PBE0-D3(BJ)": 1.4, "r²SCAN": 1.46}, {"member": "hydrogenated amorphous silicon carbonitride (SiCN:H) with 21% H", "note": "Doubts: the gas sometimes reacted with the film in the learned potential; the cells with no path may be the higher ones; a lower path may have been missed.", "r²SCAN+rVV10": 1.69, "rev-vdW-DF2": 1.81, "PBE0-D3(BJ)": 1.56, "r²SCAN": 1.67}, {"member": "hydrogenated amorphous silicon carbonitride (SiCN:H) with 39% H", "note": "In 5 of 5 cells, r²SCAN+rVV10 gives 0.28, 0.73, 0.64, 0.41 and 1.51. Doubts: the gas sometimes reacted with the film in the learned potential.", "r²SCAN+rVV10": 0.64, "rev-vdW-DF2": 0.68}, {"member": "hydrogenated amorphous silicon nitride (SiN:H) with 20% H", "note": "In 4 of 5 cells, r²SCAN+rVV10 gives 1.75, 2.32, 3.54 and 0.97. Doubts: the gas sometimes reacted with the film in DFT; the cells with no path may be the higher ones; in DFT the gas reacts on its path.", "r²SCAN+rVV10": 2.03, "rev-vdW-DF2": 2.02, "PBE0-D3(BJ)": 1.99, "r²SCAN": 2.03}, {"member": "hydrogenated amorphous silicon, with 10% H", "note": "In 5 of 5 cells, r²SCAN+rVV10 gives 3.82, 1.56, 3.13, 1.32 and 3.23. Doubts: the gas sometimes reacted with the film in DFT; the gas is partly an ion; a lower path may have been missed; a relaxation failed; a cell's value may be too low.", "r²SCAN+rVV10": 3.13, "rev-vdW-DF2": 3.07, "PBE0-D3(BJ)": 2.99, "r²SCAN": 3.13}, {"member": "organosilicate glass (SiCOH) with CH₂ as a quarter of its bridges", "note": "In 5 of 5 cells, r²SCAN+rVV10 gives 0.85, 0.53, 0.40, 0.46 and 0.95."}, {"member": "organosilicate glass (SiCOH) with one methyl group to each Si", "note": "In 5 of 5 cells, r²SCAN+rVV10 gives 0.42, 0.49, 0.44, 0.41 and 0.34. Doubts: a lower path may have been missed.", "PBE0-D3(BJ)": 0.43}, {"member": "organosilicate glass (SiCOH) with one methyl group to three Si", "note": "In 5 of 5 cells, r²SCAN+rVV10 gives 0.47, 0.35, 0.55, 0.48 and 0.49. Doubts: a cell's value may be too low; a lower path may have been missed."}, {"member": "organosilicate glass (SiCOH) with two methyl groups to three Si", "note": "In 5 of 5 cells, r²SCAN+rVV10 gives 0.53, 0.33, 0.32, 0.29 and 0.50. Doubts: a lower path may have been missed.", "rev-vdW-DF2": 0.36}, {"member": "phosphosilicate glass with one P to eight Si", "note": "In 5 of 5 cells, r²SCAN+rVV10 gives 0.80, 0.81, 0.77, 0.60 and 0.58. Doubts: a lower path may have been missed; a cell's value may be too low."}, {"member": "porous organosilicate glass (SiCOH) with two methyl groups to three Si", "note": "In 5 of 5 cells, r²SCAN+rVV10 gives 0.31, 0.27, 0.22, 0.20 and 0.13. Doubts: a cell's value may be too low; a lower path may have been missed."}, {"member": "silicon-rich hydrogenated amorphous silicon nitride (SiN:H) with 13% H", "note": "In 1 of 5 cells, r²SCAN+rVV10 gives 4.82. Doubts: the gas sometimes reacted with the film in DFT; the cells with no path may be the higher ones.", "r²SCAN+rVV10": 4.82, "rev-vdW-DF2": 4.74, "PBE0-D3(BJ)": 4.75, "r²SCAN": 4.82}]}]}